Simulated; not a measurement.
{"material": "amorphous Si₁O₀.₄₄N₁.₀₄ on InAlAs₂", "family": "amorphous insulators on silicon, germanium and other cubic channels", "design": {"channel": "InAlAs2", "host": "Si", "guest": null, "share": 0.2, "nitrogen": 0.7}, "what": "band alignment of amorphous Si₁O₀.₄₄N₁.₀₄ and InAlAs₂(001), as the mean of 10 stacks", "method": "A stack is periodic, with two abrupt interfaces on InAlAs₂(001), and has no native oxide, interlayer, hydrogen or fixed charge. Both of the channel's faces end in Al and In. The insulator has just enough extra anions to take the electrons of the faces' cut bonds. The channel is an unstrained, ordered cell of eight atoms, and not a random alloy. The insulator was melted and quenched between the faces by the learned potential PET-MAD, with every mass set to 25 u, under restraints that keep the channel whole, its back bonds free of anions, the anions apart and the film unpolarised. Then r²SCAN relaxed it for up to about eight steps at one k-point, with the channel's inner planes held, and lined up the two sides by the potentials at their atoms. The insulator's edges are medians over 5 cells of the glass alone, which PET-MAD quenched and r²SCAN relaxed. They are from PBE0 with 1/ε∞ of exact exchange, in one snapshot of PET-MAD's zero-point and 300 K vibrations. The channel's edges are HSE06's at r²SCAN's lattice, with the valence edge raised as spin–orbit coupling raises r²SCAN's. The code is our DFT code, but for the channel's lattice and spin–orbit shift and the glass's ε∞, which are VASP's. The optical permittivity is from r²SCAN in VASP.", "check_against_measurements": {"summary": "This method failed its check, against internal photoemission from one group on 12 channels and photoemission from seven groups on silicon. Between channels, a change in the insulator's conduction edge over the channel's valence edge was 0.68 eV off (root mean square), where 0.5 was allowed and predicting no change gives 0.70. A change of insulator was 0.69 eV off for electrons, against 0.64, and 0.87 for holes, against 0.92. Without silica, both were about twice as far off as predicting no change. Against internal photoemission, the conduction edges of insulators other than silica lay 0.5 eV too low on silicon, on average, and 0.5 eV too high on germanium. Barriers for holes were 0.7 eV too high on average, and Al₂O₃'s and HfO₂'s on silicon 0.9 to 2.3 eV too high. Nine of the alloy channels weren't compared, SiGe among them. The channel's gap, which the barrier for electrons subtracts, is unchecked, as are the density, the permittivity and the bonds.", "properties": {}}, "caveats": ["The potential feels no long-range field, and it sets where the ions near the interface end up, and so the interface's dipole. Melting eight pairs again in r²SCAN moved their mean barriers by up to 0.7 eV, and the standard errors leave that out.", "A stack has a gap if r²SCAN gives it over 0.3 eV at its one k-point. The others are averaged in, and the mean is unsound if they are the majority.", "By our own rule, a cell is partly crystallised if its cations' strongest Bragg peak is over half a perfect crystal's. Glassy ones have 0.15 to 0.4 of it, and some lie between.", "The hybrid's gaps of these glasses can miss those of real films by about 2 eV either way. Silica's is 9.9 eV against a measured 8.9 (Afanas'ev and Stesmans, 2000)."], "percent_of_stacks_with_a_gap": 50.0, "channel_gap_ev": 1.361, "values": {"electron_barrier_ev": 2.588, "hole_barrier_ev": 1.84, "insulator_gap_ev": 5.788, "density_g_cm3": 2.609, "optical_permittivity": 3.225}, "standard_errors_of_sampling": {"electron_barrier_ev": 0.239, "hole_barrier_ev": 0.125, "insulator_gap_ev": 0.233, "density_g_cm3": 0.05, "optical_permittivity": 0.064}, "standard_deviation_between_stacks_ev": 0.381, "with_the_glass_edges_from": {"r2scan": {"electron_barrier_ev": 1.926, "hole_barrier_ev": 0.612}, "hse06": {"electron_barrier_ev": 2.169, "hole_barrier_ev": 1.264}, "dielectric_dependent_pbe0_at_rest": {"electron_barrier_ev": 2.717, "hole_barrier_ev": 1.976}}, "partly_crystallised_but_counted_with_the_rest": {"stacks": "0 of 10", "cells_of_the_glass": "0 of 5"}, "definitions": "The barrier for holes is the channel's valence edge less the insulator's, and that for electrons is the insulator's conduction edge less the channel's. By our own rule, the glass's valence edge passes over one filled level for every 20 anions, which in oxides usually puts it 0.2 to 0.7 eV under the highest, and with nitrogen can put it further. Its conduction edge passes over up to as many empty levels that are spread over fewer than ten atoms.", "run_times": ["r²SCAN and HSE06 on the channel's crystal in our DFT code (8 atoms): 322 s on 16 vCPUs (Intel Xeon).", "melt, quench and vibrations of the glass with PET-MAD, 6 runs (129 atoms): 2,822 to 3,154 s each on 4 vCPUs (AMD EPYC).", "r²SCAN relaxation of the glass in our DFT code, 5 runs (129 atoms): 83 to 142 s each on 16 vCPUs (AMD EPYC, Intel Xeon).", "levels of the glass in our DFT code, once with HSE06 and twice with dielectric-dependent PBE0, 5 runs (129 atoms): 141 to 441 s each on 16 vCPUs (AMD EPYC, Intel Xeon).", "r²SCAN relaxation of the glass in our DFT code, with no result: 363 s on 16 vCPUs (Intel Xeon).", "melt and quench of the insulator on the channel with PET-MAD, 10 runs (278 atoms): 518 to 1,858 s each on 16 vCPUs (AMD EPYC, Intel Xeon).", "r²SCAN relaxation of the stack in our DFT code, 10 runs (278 atoms): 185 to 518 s each on 16 vCPUs (AMD EPYC, Intel Xeon)."]}